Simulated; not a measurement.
{"formula": "BaPuCl4", "space_group": "C2/c", "property": "electric field gradients and quadrupole couplings", "method": {"name": "r²SCAN+U (U = 1 eV on Pu)", "program": "dft", "known_error": "In our tests on 74 crystals, none a known magnet or with a U, 83 quadrupole couplings lay typically 10% from the measured ones, but small ones can be far off, and in four salts with nearly degenerate d orbitals Fe's Mössbauer splittings were mostly 1.6 to 3 times too large."}, "notes": ["The gradients are for atoms at rest. Vzz is the tensor's principal value of largest size. A coupling is the size of eQVzz/h, for the isotope's tabulated quadrupole moment Q (Stone, IAEA, INDC(NDS)-0833, 2021). A site's number counts its element's sites in the structure's order.", "Spin–orbit coupling is left out, which can move the gradients at and beside Pu. In our tests it moved some heavy elements' by next to nothing, and Bi's in Bi₂Se₃ by over half.", "The gradients are those of the magnetic state, whose order, uneven filling of the orbitals or slight distortion can give a site a gradient or an asymmetry that the structure's symmetry forbids. Where it makes a site's atoms differ, the largest is given. An NQR line leaves out the hyperfine field of that order, which would split it.", "The remaining notes are on the crystal's structure and ground state.", "In our tests, r²SCAN+U put plutonium's dihalides, Pu₂Cl₅ and Pu₂Br₅ 40 to 110 meV per atom below mixtures of the metal and the trihalide. That is doubtful, since a study of the phase diagram of Pu and PuCl₃ found no lower chloride (Los Alamos report LADC-5728).", "The ground state's two gaps alone don't show whether spin–orbit coupling has inverted the bands.", "With spin–orbit coupling a gap in r²SCAN+U is usually too narrow, unless the bands are inverted, so it needn't be nearer the real one than the gap without.", "r²SCAN+U can choose the wrong magnetic order, or give one to a crystal that really has none."], "caution": "The crystal's structure or ground state is in some doubt; see the notes after the results.", "structure": {"cell": {"a": 9.295, "b": 13.459, "c": 6.725, "beta": 122.32}, "sites": [["Ba", "4e", 0, 0.1379, 0.25], ["Pu", "4e", 0, 0.503, 0.25], ["Cl", "8f", 0.1107, 0.3286, 0.5728], ["Cl", "8f", 0.2044, 0.0578, 0.7735]], "relaxed_in": "r²SCAN+U (U = 1 eV on Pu)", "starting_structure": "a calculated one from the Alexandria database"}, "values": {"sites": {"Ba": {"Vzz_1e21_V_per_m2": 6.48, "asymmetry": 0.18, "isotope": "137Ba", "quadrupole_coupling_size_MHz": 37.0, "highest_NQR_line_MHz": 18.6}, "Pu": {"Vzz_1e21_V_per_m2": null}, "Cl1": {"Vzz_1e21_V_per_m2": 2.6, "asymmetry": 0.45, "Vzz_axis": "at 53° to its shortest bond (to Pu)", "isotope": "35Cl", "quadrupole_coupling_size_MHz": 5.13, "highest_NQR_line_MHz": 2.65}, "Cl2": {"Vzz_1e21_V_per_m2": -3.4, "asymmetry": 0.63, "Vzz_axis": "at 73° to its shortest bond (to Pu)", "isotope": "35Cl", "quadrupole_coupling_size_MHz": 6.71, "highest_NQR_line_MHz": 3.57}}}, "ground_state": {"method": "r²SCAN+U", "program": "dft", "energy_above_hull_meV_per_atom": 0, "magnetic_order": "ferromagnetic", "kind_of_order_is_decided_in_this_method": false}, "notes_on_the_results": {"notes": ["In 10²¹ V/m², Vzz comes out as +12.3 (asymmetry 0.29) at Pu. That isn't given as a value, since the f shell may be partly filled, and this calculation can't be relied on for which of its orbitals are filled.", "By Löwdin's projections, Cl1's p orbital along the axis of Vzz holds 1.78 electrons, and the two across it 1.83 each on average; Cl2's p orbital along the axis of Vzz holds 1.85 electrons, and the two across it 1.79 each on average. These counts move charge from anions to cations, so they compare only between sites with like neighbours, and to about 0.03 electron. In our tests an imbalance of under 0.2 electron followed the gradient poorly.", "The remaining notes are on the crystal's structure and ground state.", "The lowest calculated mixture of competing phases rests on the fitted energy of Pu, with which that metal's compounds can be off by 1 eV for each of its atoms. Alloys and other metal-rich compounds of Pu are left out in r²SCAN+U, and one of them might lower the mixture.", "The ground state's moments on plutonium are the spins alone, without the orbital moments that spin–orbit coupling brings. The real moments on plutonium, and their order, may be quite different, or they may vanish.", "The magnetic order is undecided, since the lowest states are too close to rank with confidence.", "The electrons with a U may settle in several states, and this is the lowest that a search found in this cell."]}, "run_times": {"this_property": ["r²SCAN+U single point with electric field gradients (12 atoms, 120 k-points, spin-polarised): 41 s on 16 vCPUs (Intel Xeon).", "r²SCAN+U single point (12 atoms, 120 k-points, spin-polarised): 20 s on 16 vCPUs (AMD EPYC).", "Together these used 16 vCPU-minutes."]}}